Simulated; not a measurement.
{"formula": "K3Sr2USe6", "space_group": "C2/m", "property": "relaxed structure and formation energy", "method": {"name": "r²SCAN+rVV10", "program": "dft", "known_error": "On compounds of Pa to Cm in our tests, with or without rVV10, it missed over 50 measured formation enthalpies by 0.07 to 0.08 eV per atom and 147 volumes by 2.2% on average. Its competing phases and elements may have used any of our builds. Put on one zero, their energies agreed within 0.13 meV per atom in nine of ten, but about one magnetic run in fifty ended in another state."}, "notes": ["A learned potential took the relaxation's first steps, and DFT finished it. No distortion of lower symmetry was looked for, except any that an order of spins or orbitals brings, so the crystal may be unstable against one.", "The values with spin–orbit coupling rest on a further run, with no atom moved and the spins started along c. All the others leave it out. With Pa to Cm we haven't tested the coupling's effect on the formation energy against measurement, and it can differ much between functionals and between programs.", "The hull is built from a list of measured and predicted phases of these elements, in the same method. Most of those were relaxed by a learned potential and then loosely by DFT, which in a few left the potential's cell as it was.", "In our tests the cohesive energies of Th to Cm missed by up to 1 eV per atom.", "A label such as K1 counts that element's sites, in the structure's order.", "The formation energy is relative to bcc K, fcc Sr (ferromagnetic in r²SCAN+rVV10, unlike the real metal; the moments lower that metal by about 8 meV per Sr atom), α-U and trigonal Se.", "Our list of phases has no other structure of this formula, so none was compared.", "A partly filled 5f shell has several states in r²SCAN, and a calculation can end in one that is up to 0.1 eV per atom above the lowest, with another gap and another ranking of the magnetic orders.", "The moments on uranium are the spins alone, without the orbital moment, which opposes the spin and is usually as large or larger. The real moments on uranium, and their order, may be quite different, or they may vanish.", "Uranium has no stable isotope, so this crystal is radioactive.", "Its gap is called direct or indirect in the zone of the magnetic cell, which is twice as large as the crystal's primitive cell and folds its bands. r²SCAN puts the filled 5f levels of uranium too high and the empty ones too low, so the real gap may be much wider than r²SCAN's.", "With spin–orbit coupling a gap in r²SCAN+rVV10 is usually too narrow, so it needn't be nearer the real one than the gap without.", "r²SCAN+rVV10 can choose the wrong magnetic order, or give one to a crystal that really has none."], "caution": "Some of these results are doubtful; see the notes after them.", "structure": {"cell": {"a": 7.57, "b": 13.094, "c": 7.92, "beta": 108.69}, "sites": [["K", "2a", 0, 0, 0], ["K", "4g", 0, 0.327, 0], ["Sr", "4h", 0, 0.1661, 0.5], ["U", "2d", 0, 0.5, 0.5], ["Se", "4i", 0.2708, 0, 0.713], ["Se", "8j", 0.2223, 0.3486, 0.7127]], "relaxed_in": "r²SCAN+rVV10", "before_relaxation": {"source": "a calculated one from the Alexandria database", "space_group": "C2/m", "cell": {"a": 7.649, "b": 13.24, "c": 8.064, "beta": 108.6}, "sites": [["K", "2a", 0, 0, 0], ["K", "4g", 0, 0.3291, 0], ["Sr", "4h", 0, 0.1664, 0.5], ["U", "2d", 0, 0.5, 0.5], ["Se", "4i", 0.2707, 0, 0.7086], ["Se", "8j", 0.2207, 0.3493, 0.7099]]}}, "values": {"formation_energy_eV_per_atom": -1.823, "energy_above_hull_meV_per_atom": 0, "cohesive_energy_eV_per_atom": 4.23, "band_gap_eV": 1.42, "gap_is_direct": true, "least_direct_gap_eV": 1.42, "density_g_per_cm3": 4.49, "volume_Å3_per_atom": 30.98, "magnetic_order": "antiferromagnetic", "kind_of_order_is_decided_in_this_method": true, "net_moment_μB_per_formula_unit": 0.0, "formation_energy_with_spin_orbit_eV_per_atom": -1.832, "band_gap_with_spin_orbit_eV": 1.21, "dimensions_of_bonding": 3, "is_polar": false, "nearest_neighbours_Å": {"U–Se": 2.78, "Sr–Se": 3.09, "K–Se": 3.23}, "neighbours": {"K1": "6 Se (4 at 3.23 and 2 at 3.52 Å) [KSe₆ octahedron, angles 76 to 104°]", "K2": "6 Se (2 at 3.25, 2 at 3.28 and 2 at 3.44 Å) [KSe₆ octahedron, angles 74 to 100°]", "Sr": "6 Se at 3.09 Å [SrSe₆ octahedron, angles 79 to 96°]", "U": "6 Se (2 at 2.78 and 4 at 2.79 Å) [USe₆ octahedron]", "Se1": "1 U at 2.78 Å, 2 Sr at 3.09 Å and 3 K (2 at 3.28 and 1 at 3.52 Å)", "Se2": "1 U at 2.79 Å, 2 Sr at 3.09 Å and 3 K (1 at 3.23, 1 at 3.25 and 1 at 3.44 Å)"}, "lowest_mixture_of_other_formulas": [{"formula": "K3USe4", "space_group": "P2/c", "share_of_atoms": 0.667, "formation_energy_eV_per_atom": -1.505, "structure_is_from": "Alexandria"}, {"formula": "SrSe", "space_group": "Fm-3m", "share_of_atoms": 0.333, "formation_energy_eV_per_atom": -2.388, "structure_is_from": "the Materials Project"}], "energy_above_that_mixture_meV_per_atom": -24}, "notes_on_the_results": {"notes": ["Through its 6 Se, Sr shares edges with 3 Sr and 3 U. Through its 6 Se, U shares edges with 6 Sr. That count leaves out K.", "The relaxed crystal is itself among the listed phases, one from Alexandria.", "The spins lie 7.6 Å or more apart and hardly couple, so they would be paramagnetic at all but the lowest temperatures.", "Its band edges weren't searched for again with spin–orbit coupling, so its gap with that may be too wide."]}, "run_times": {"relaxation_and_ground_state": ["The learned potential PET-OMat, first guess at the structure, which DFT may not use (12 atoms): 9 s on 4 vCPUs (AMD EPYC).", "r²SCAN+rVV10 single point, 7 runs (12 atoms): from 17 s (3×3×3 k-mesh, light settings) to 52 s (36 k-points, spin-polarised, light settings) on 4 vCPUs, summing to 3.7 min.", "r²SCAN+rVV10 single point, 8 runs (spin-polarised): from 7 s (24 atoms, 12 k-points, light settings) to 65 s (24 atoms, 64 k-points) on 16 vCPUs, summing to 2.8 min.", "r²SCAN+rVV10 relaxation (12 atoms, 3×3×3 k-mesh, spin-polarised, 6 steps): 52 s on 16 vCPUs (AMD EPYC).", "r²SCAN+rVV10 single point with band energies, 3 runs (24 atoms, spin-polarised): from 34 s (12 k-points, bands at 12 k-points) to 94 s (64 k-points, bands at 44 k-points) on 16 vCPUs, summing to 3.0 min.", "r²SCAN+rVV10+SOC single point with band energies (24 atoms, 12 k-points, bands at 12 k-points): 80 s on 16 vCPUs (Intel Xeon).", "Together these used 2.4 vCPU-hours."]}}